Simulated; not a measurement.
{"formula": "Rb3MoN3", "space_group": "Cmcm", "property": "electric field gradients and quadrupole couplings", "method": {"name": "r²SCAN", "program": "dft", "known_error": "In our tests on 74 crystals, 83 quadrupole couplings of various elements lay typically 10% from the measured ones, and within 25% four times in five, though small ones can be far off."}, "notes": ["The gradients are for atoms at rest. Vzz is the tensor's principal value of largest size. A coupling is the size of eQVzz/h, for the isotope's tabulated quadrupole moment Q (Stone, IAEA, INDC(NDS)-0833, 2021). A site's number counts its element's sites in the structure's order.", "The remaining notes are on the crystal's structure and ground state.", "The gap in r²SCAN is typically 20 to 30% too narrow, by our tests."], "caution": "Some of these results are doubtful; see the notes after them.", "values": {"sites": {"Rb1": {"Vzz_1e21_V_per_m2": -9.92, "asymmetry": 0.75, "isotope": "87Rb", "quadrupole_coupling_size_MHz": 32.0, "highest_NQR_line_MHz": 17.4}, "Rb2": {"Vzz_1e21_V_per_m2": -6.89, "asymmetry": 0.53, "isotope": "87Rb", "quadrupole_coupling_size_MHz": 22.2, "highest_NQR_line_MHz": 11.6}, "Mo": {"Vzz_1e21_V_per_m2": 4.86, "asymmetry": 0.51, "isotope": "95Mo", "quadrupole_coupling_size_MHz": 2.58, "highest_NQR_line_MHz": 0.741}, "N1": {"Vzz_1e21_V_per_m2": -1.92, "asymmetry": 0.98, "isotope": "14N", "quadrupole_coupling_size_MHz": 0.949, "highest_NQR_line_MHz": 0.945}, "N2": {"Vzz_1e21_V_per_m2": -2.73, "asymmetry": 0.85, "Vzz_axis": "at 27° to its shortest bond (to Mo)", "isotope": "14N", "quadrupole_coupling_size_MHz": 1.35, "highest_NQR_line_MHz": 1.3}}}, "structure": {"cell": {"a": 12.588, "b": 7.37, "c": 6.566}, "sites": [["Rb", "4c", 0, 0.3629, 0.25], ["Rb", "8e", 0.2361, 0, 0], ["Mo", "4c", 0, 0.8557, 0.25], ["N", "4a", 0, 0, 0], ["N", "8g", 0.1175, 0.7145, 0.25]], "relaxed_in": "r²SCAN", "starting_structure": "a guess, made by putting other elements into another crystal's structure, and relaxing or resizing it with learned potentials"}, "ground_state": {"method": "r²SCAN", "program": "dft", "energy_above_hull_meV_per_atom": 0, "magnetic_order": "none"}, "notes_on_the_results": {"notes": ["By Löwdin's projections, N1's p orbital along the axis of Vzz holds 1.55 electrons, and the two across it 1.41 each on average; N2's p orbital along the axis of Vzz holds 1.47 electrons, and the two across it 1.42 each on average. These counts move charge from anions to cations, so they compare only between sites with like neighbours, and to about 0.03 electron. In our tests an imbalance of under 0.2 electron followed the gradient poorly.", "Where the asymmetry is near 1, Vzz's sign and axis say little."]}, "run_times": {"this_property": ["r²SCAN single point with electric field gradients (14 atoms, 120 k-points): 32 s on 4 vCPUs (Intel Xeon).", "r²SCAN single point (14 atoms, 120 k-points): 47 s on 4 vCPUs (Intel Xeon).", "Together these used 5.3 vCPU-minutes."]}}